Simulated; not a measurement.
{"formula": "Ba(N3)Cl", "space_group": "P2_1/m", "property": "surface energy and band edges", "of": {"face": "(0 1 1)", "termination": "3 N, with Cl at 0.72 Å beneath it as cut"}, "method": {"name": "r²SCAN on a slab, with HSE06 for the band edges that are marked so", "program": "dft", "known_error": "In our tests on ten faces, ionisation energies were on average 0.4 eV off in HSE06 and 0.8 in r²SCAN, and up to 1.1 and 1.7 too low (MgO), and seven faces' affinities 0.3 and 0.4 eV off on average, and up to 0.9 and 1.2; the surface energy is untested."}, "notes": ["The band edges are the crystal's own, and leave out the face's states in the gap.", "The cut breaks 8.0 Ba–N (2.96 to 2.97 Å) and 4.0 Ba–Cl (3.18 Å) bonds per nm², for the two new faces together.", "The slab is bare and stoichiometric. A learned potential (PET-OMat) chose its cut and starting positions, from which r²SCAN relaxed it, with its middle held. A reconstruction may have been missed.", "The remaining notes are on the crystal's structure and ground state.", "r²SCAN makes azides too stable beside N₂. So an azide can seem stable though the real one would release energy by giving off N₂.", "The gap in r²SCAN is typically 20 to 30% too narrow, by our tests."], "structure": {"cell": {"a": 5.6, "b": 4.519, "c": 7.838, "beta": 101.45}, "sites": [["Ba", "2e", 0.1842, 0.25, 0.2625], ["N", "2e", 0.1388, 0.25, 0.8788], ["N", "2e", 0.3457, 0.25, 0.8669], ["N", "2e", 0.5507, 0.25, 0.8572], ["Cl", "2e", 0.7373, 0.25, 0.4467]], "relaxed_in": "r²SCAN", "starting_structure": "a calculated one from the Materials Project", "slab": {"atoms": 50, "thickness_A": 19.5, "surface_cell": {"a": 5.6, "b": 9.05, "gamma": 99.9}}}, "values": {"surface_energy_J_per_m2": 0.3, "ionisation_energy_eV": 6.74, "electron_affinity_eV": 2.22, "ionisation_energy_hse06_eV": 7.28, "electron_affinity_hse06_eV": 1.91, "gap_at_face_eV": 4.01, "filled_surface_states_above_valence_top_eV": 0.52, "tensile_surface_stress_averaged_over_directions_N_per_m": 0.5, "outer_atoms_move_out_from_slab_middle_A": {"N": -0.18}}, "ground_state": {"method": "r²SCAN", "program": "dft", "energy_above_hull_meV_per_atom": 20, "magnetic_order": "none"}, "run_times": {"this_property": ["The learned potential PET-OMat, first guess at the structure, which DFT may not use (10 atoms): 12 s on 4 vCPUs (AMD EPYC).", "The learned potential PET-OMat, screening and relaxations of candidate slabs, 3 runs (at most 128 atoms): from 49 s (1 face) to 4.8 min (13 faces) on 16 vCPUs (AMD EPYC), summing to 7.6 min.", "r²SCAN relaxation in a fixed cell (20 atoms, 12 k-points, cell with vacuum, 6 steps): 15 s on 4 vCPUs (Intel Xeon 6975P-C).", "r²SCAN relaxation in a fixed cell (30 atoms, 6 k-points, cell with vacuum, 7 steps): 17 s on 16 vCPUs (AMD EPYC).", "r²SCAN single point, 3 runs: from 4 s (10 atoms, 80 k-points) to 14 s (20 atoms, 20 k-points, cell with vacuum) on 4 vCPUs (Intel Xeon 6975P-C), summing to 23 s.", "r²SCAN single point (30 atoms, 12 k-points, cell with vacuum): 9 s on 16 vCPUs (AMD EPYC).", "r²SCAN relaxation in a fixed cell, 4 runs (cell with vacuum): from 18 s (30 atoms, 12 k-points, 7 steps) to 42 s (50 atoms, 6 k-points, 5 steps) on 16 vCPUs, summing to 1.9 min.", "r²SCAN single point, 4 runs (cell with vacuum): from 14 s (30 atoms, 12 k-points) to 27 s (50 atoms, 12 k-points) on 16 vCPUs (Intel Xeon), summing to 74 s.", "r²SCAN single point, 4 runs: from 7 s (10 atoms, 72 k-points) to 29 s (30 atoms, 6 k-points, cell with vacuum) on 4 vCPUs (Intel Xeon), summing to 61 s.", "r²SCAN single point with band energies, 3 runs (cell with vacuum): from 26 s (50 atoms, 12 k-points, bands at 29 k-points) to 54 s (50 atoms, 12 k-points, bands at 22 k-points) on 16 vCPUs, summing to 1.9 min.", "r²SCAN single point with band energies, 2 runs (10 atoms, bands at 1 k-point): 5 s (24 k-points) and 6 s (36 k-points) on 4 vCPUs (Intel Xeon).", "HSE06 single point with band energies (10 atoms, 24 k-points, bands at 3 k-points): 9 s on 16 vCPUs (Intel Xeon).", "HSE06 single point, 3 runs (cell with vacuum): from 21 s (20 atoms, 9 k-points) to 56 s (30 atoms, 6 k-points) on 16 vCPUs (Intel Xeon), summing to 1.9 min.", "Together these used 4.2 vCPU-hours.", "These runs were for 3 cuts of its faces together."]}}